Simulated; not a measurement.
{"formula": "Hf3NbGa2", "space_group": "Cmmm", "property": "relaxed structure and formation energy", "method": {"name": "r²SCAN", "program": "dft", "known_error": "On alloys and other crystals with few anions or none in our tests, it missed measured formation enthalpies by 0.05 eV per atom and volumes by 1.5% on average. Its competing phases and elements may have used any of our builds. Put on one zero, their energies agreed within 0.13 meV per atom in nine of ten, but about one magnetic run in fifty ended in another state."}, "notes": ["A learned potential took the relaxation's first steps, and DFT finished it. No distortion of lower symmetry was looked for, except any that an order of spins or orbitals brings, so the crystal may be unstable against one.", "The values with spin–orbit coupling rest on a further run, with no atom moved. All the others leave it out.", "The hull is built from a list of measured and predicted phases of these elements, in the same method. Most of those were relaxed by a learned potential and then loosely by DFT, which in a few left the potential's cell as it was.", "In our tests the cohesive energies of 22 transition metals missed by 0.4 eV per atom on average, and a compound carries its elements' errors in proportion.", "The states at the Fermi level are averaged over about 0.1 eV.", "A label such as Hf1 counts that element's sites, in the structure's order.", "The formation energy is relative to hcp Hf, bcc Nb and α-Ga.", "Our list of phases has no other structure of this formula, so none was compared."], "structure": {"cell": {"a": 4.413, "b": 13.885, "c": 3.668}, "sites": [["Hf", "2a", 0, 0, 0], ["Hf", "4i", 0, 0.3289, 0], ["Nb", "2c", 0.5, 0, 0.5], ["Ga", "4j", 0, 0.1545, 0.5]], "relaxed_in": "r²SCAN", "before_relaxation": {"source": "a calculated one from the Alexandria database", "space_group": "Cmmm", "cell": {"a": 4.432, "b": 13.895, "c": 3.702}, "sites": [["Hf", "2a", 0, 0, 0], ["Hf", "4i", 0, 0.3291, 0], ["Nb", "2c", 0.5, 0, 0.5], ["Ga", "4j", 0, 0.1553, 0.5]]}}, "values": {"formation_energy_eV_per_atom": -0.395, "energy_above_hull_meV_per_atom": 79, "cohesive_energy_eV_per_atom": 5.59, "band_gap_eV": 0.0, "states_at_fermi_level_per_eV_per_atom": 0.69, "unenhanced_sommerfeld_coefficient_mJ_per_K2_per_mol_of_atoms": 1.63, "density_g_per_cm3": 11.35, "volume_Å3_per_atom": 18.73, "magnetic_order": "none", "formation_energy_with_spin_orbit_eV_per_atom": -0.396, "band_gap_with_spin_orbit_eV": 0.0, "states_at_fermi_level_with_spin_orbit_per_eV_per_atom": 0.68, "dimensions_of_bonding": 3, "is_polar": false, "nearest_neighbours_Å": {"Hf–Ga": 2.82, "Hf–Nb": 2.87}, "neighbours": {"Hf1": "4 Ga at 2.82 Å, 4 Nb at 2.87 Å and 4 Hf at 3.24 Å", "Hf2": "6 Ga (4 at 2.88 and 2 at 3.04 Å), 2 Nb at 3.00 Å and 6 Hf (2 at 3.11, 2 at 3.24 and 2 at 3.67 Å)", "Nb": "8 Hf (4 at 2.87 and 4 at 3.00 Å) and 4 Ga at 3.08 Å [cuboctahedron]", "Ga": "8 Hf (2 at 2.82, 4 at 2.88 and 2 at 3.04 Å) and 2 Nb at 3.08 Å"}, "shortest_distances_of_other_pairs_Å": {"Ga–Ga": 3.45, "Nb–Nb": 3.67}, "lowest_mixture_of_other_formulas": [{"formula": "Hf3Nb2Ga3", "space_group": "P6_3/mcm", "share_of_atoms": 0.667, "formation_energy_eV_per_atom": -0.536, "structure_is_from": "the Materials Project"}, {"formula": "Hf2Ga", "space_group": "I4/mcm", "share_of_atoms": 0.25, "formation_energy_eV_per_atom": -0.466, "structure_is_from": "the Materials Project"}, {"formula": "Hf", "share_of_atoms": 0.083}], "energy_above_that_mixture_meV_per_atom": 79}, "notes_on_the_results": {"notes": ["No lower state came from starting with parallel or opposed spins."]}, "run_times": {"relaxation_and_ground_state": ["The learned potential PET-MAD, first guess at the structure, which DFT may not use (6 atoms): 13 s on 4 vCPUs (AMD EPYC).", "r²SCAN single point, 10 runs: from 9 s (6 atoms, 270 k-points, light settings) to 45 s (12 atoms, 144 k-points, spin-polarised, light settings) on 4 vCPUs, summing to 3.7 min.", "r²SCAN single point (12 atoms, 144 k-points, spin-polarised, light settings): 15 s on 16 vCPUs (AMD EPYC).", "r²SCAN relaxation (6 atoms, 336 k-points, 5 steps): 16 s on 4 vCPUs (AMD EPYC).", "r²SCAN single point with band energies (6 atoms, 384 k-points, bands at 334 k-points): 8 s on 16 vCPUs (AMD EPYC).", "r²SCAN single point with density of states (6 atoms, 192 k-points, 1,536-point k-mesh for the density of states): 15 s on 4 vCPUs (AMD EPYC).", "r²SCAN+SOC single point with density of states (6 atoms, 192 k-points, 1,536-point k-mesh for the density of states): 21 s on 16 vCPUs (AMD EPYC).", "Together these used 30 vCPU-minutes."]}}